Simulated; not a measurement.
{"formula": "C10H10Cl2N2", "space_group": "C2/c", "property": "band gap", "method": {"name": "HSE06, without phonons or spin–orbit coupling, but for the values that name the coupling", "program": "dft", "known_error": ""}, "notes": ["HSE06's band edges were sought on its k-mesh, at points where the ground state's bands lie at or near their edges, and where its own levels pointed to a narrower gap. So a place that symmetry doesn't fix is usually taken from those bands, and is only rough.", "Coordinates of k are in the reciprocal axes of the conventional cell."], "structure": {"cell": {"a": 12.609, "b": 12.094, "c": 6.89, "beta": 113.16}, "sites": [["C", "4e", 0, 0.0773, 0.25], ["C", "4e", 0, 0.1992, 0.25], ["C", "8f", 0.0875, 0.3719, 0.228], ["C", "8f", 0.0904, 0.2581, 0.2288], ["C", "8f", 0.1008, 0.0961, 0.802], ["C", "8f", 0.1031, 0.0178, 0.3037], ["H", "4e", 0, 0.5105, 0.25], ["H", "4e", 0, 0.765, 0.25], ["H", "8f", 0.1522, 0.4244, 0.2093], ["H", "8f", 0.1626, 0.2174, 0.2102], ["H", "8f", 0.1764, 0.1482, 0.8457], ["H", "8f", 0.1858, 0.0588, 0.3466], ["N", "4e", 0, 0.4249, 0.25], ["N", "4e", 0, 0.8508, 0.25], ["Cl", "8f", 0.1524, 0.3625, 0.7772]], "relaxed_in": "r²SCAN+rVV10", "starting_structure": "a measured one from the Crystallography Open Database"}, "values": {"band_gap_eV": 2.96, "gap_type": "indirect, but nearly direct", "valence_top_at": "near k = (0.1, 0, 0.37)", "conduction_bottom_at": "near k = (0.17, 0, −0.32)", "least_direct_gap_eV": 2.98, "least_direct_gap_at": "near k = (0.06, 0, −0.35)", "band_gap_with_spin_orbit_eV": 2.95}, "ground_state": {"method": "r²SCAN+rVV10", "program": "dft", "energy_above_hull_meV_per_atom": 222, "band_gap_eV": 2.1, "magnetic_order": "none"}, "notes_on_the_results": {"notes": ["At their nearest, the two edges' k-points lie 0.17 Å⁻¹ apart.", "The gap with spin–orbit coupling is HSE06's, less the 0.01 eV that the coupling takes from the gap in r²SCAN on this structure."]}, "run_times": {"this_property": ["HSE06 single point with band energies (48 atoms, 18 k-points, bands at 8 k-points): 48 s on 16 vCPUs (Intel Xeon).", "r²SCAN single point (48 atoms, 18 k-points): 20 s on 4 vCPUs (Intel Xeon).", "r²SCAN single point (48 atoms, 90 k-points): 15 s on 16 vCPUs (Intel Xeon).", "r²SCAN single point with band energies, 5 runs (48 atoms, 18 k-points): from 7 s (bands at 8 k-points) to 33 s (bands at 69 k-points) on 16 vCPUs (Intel Xeon), summing to 73 s.", "r²SCAN+SOC single point with band energies (48 atoms, 18 k-points, with a search for the band edges over many further k-points): 20 s on 16 vCPUs (Intel Xeon).", "Together these used 43 vCPU-minutes.", "Of these, the runs added for a study of the band edges with spin–orbit coupling (methods run: r²SCAN, r²SCAN+SOC) used 30 vCPU-minutes.", "A calculation may also rest on runs that weren't added for it."]}}